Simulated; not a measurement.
{"formula": "Sr3Hf2VO9", "space_group": "C2/m", "property": "magnetic ground state among collinear orders", "method": {"name": "r²SCAN+U (U = 1 eV on V)", "program": "dft", "known_error": "On oxides and halides with a U in our tests, it told rightly whether a magnet has a net moment or is an antiferromagnet in 158 of 184, missed measured ordered moments by 0.3 μB on average, and gave an order to 10 of 11 that really have none. Its competing phases and elements may have used one too. Put on one zero, their energies agreed within 0.13 meV per atom in nine of ten, but about one magnetic run in fifty ended in another state."}, "notes": ["The moments are spins alone, and a site's is that within a sphere whose radius is about 0.4 of its atom's shortest bond.", "A label such as O3 counts that element's sites, in the structure's order.", "The values with spin–orbit coupling rest on a further run, with no atom moved and the spins started along c. All the others leave it out.", "A U can give moments to a compound with one d electron that really has none, as it does the metal SrVO₃, and VO₂, whose ions really pair.", "With a U, an order of the d orbitals can distort a crystal far more than it really does."], "caution": "Some of these results are doubtful; see the notes after them.", "structure": {"cell": {"a": 9.811, "b": 5.729, "c": 6.98, "beta": 91.06}, "sites": [["Sr", "2a", 0, 0, 0], ["Sr", "4i", 0.3338, 0, 0.3355], ["Hf", "4i", 0.3313, 0, 0.8251], ["V", "2c", 0, 0, 0.5], ["O", "2b", 0, 0.5, 0], ["O", "4e", 0.25, 0.25, 0], ["O", "4i", 0.143, 0, 0.6767], ["O", "8j", 0.0948, 0.2451, 0.3509]], "relaxed_in": "r²SCAN+U (U = 1 eV on V)", "starting_structure": "a calculated one from the Alexandria database"}, "values": {"magnetic_order": "antiferromagnetic", "kind_of_order_is_decided_in_this_method": true, "net_moment_μB_per_formula_unit": 0.0, "site_moments_μB": {"V": [0.77, -0.77], "O3": [0.03, -0.03]}, "with_spin_orbit": {"sizes_of_spin_moments_μB": {"V": 0.77}}, "without_it_on_the_same_k_points": {"sizes_of_spin_moments_μB": {"V": 0.77}}, "list_of_orders": [{"order": "the ground state's order (spins opposed in half of the V–V pairs at 5.68 Å, all at 5.73 Å and all at 6.98 Å)", "energy_meV_per_magnetic_atom": -6.2}, {"order": "spins opposed in half of the V–V pairs at 5.68 Å, all at 5.73 Å and none at 6.98 Å", "energy_meV_per_magnetic_atom": -6.2}, {"order": "spins opposed in none of the V–V pairs at 5.68 Å, none at 5.73 Å and all at 6.98 Å", "energy_meV_per_magnetic_atom": -0.4}, {"order": "spins opposed in all of the V–V pairs at 5.68 Å, none at 5.73 Å and none at 6.98 Å", "energy_meV_per_magnetic_atom": -0.2}, {"order": "parallel spins", "energy_meV_per_magnetic_atom": 0}]}, "ground_state": {"method": "r²SCAN+U", "program": "dft", "energy_above_hull_meV_per_atom": 34}, "notes_on_the_results": {"notes": ["By their coarse meshes of k-points, the list's energies can be several meV off.", "The crystal's relaxation began in space group P-3m1 with 15 atoms in the primitive cell, and didn't keep that symmetry.", "Spins are opposed in half of the V–V pairs at 5.68 Å and in all at 5.73 Å. The spins form alternating (1 1 −1) layers, 4.1 Å apart.", "This is the lowest state found from seven collinear starts. The list's distances and energies, per V, are from rougher runs with fewer k-points, on the structure relaxed from parallel spins. With the full k-points, and relaxed only where that promised a gain, this state lies 6.2 meV per V below parallel spins. Relaxing this order promised next to no gain, so its structure is the one to which the parallel start relaxed. The list leaves out further states, from +0.2 up.", "The electrons with a U may settle in several states, and this is the lowest that a search found in this cell. The orbitals with a U have less symmetry than the starting structure, and the atoms were free to follow."]}}